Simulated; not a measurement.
{"formula": "K2AgSnF8", "space_group": "P-1", "property": "effective masses", "method": {"name": "r²SCAN without spin–orbit coupling or phonons, as the bare bands' conductivity masses, averaged over each edge's carriers at 300 K", "program": "The DFT code and BoltzTraP2 26.3.1"}, "notes": ["A carrier's mass is the harmonic mean over directions.", "The distance to the next band is the least at one k-point, among the states within 0.1 eV of the edge.", "Spin–orbit coupling on its heavy atoms can change the masses markedly.", "The moments are held in their order, which a real crystal may have lost at 300 K. Another order, even of nearly the same energy, can halve or double a heavy mass.", "Values are capped at 50 mₑ. A heavier mass is only rough, and the interpolation's noise can make it far too light.", "The remaining notes are on the crystal's structure and ground state.", "r²SCAN can choose the wrong magnetic order, or give one to a crystal that really has none."], "caution": "Some of these results are doubtful; see the notes after them.", "structure": {"cell": {"a": 4.917, "b": 5.734, "c": 7.448, "alpha": 86.91, "beta": 90.06, "gamma": 86.24}, "sites": [["K", "2i", 0.4292, 0.503, 0.7412], ["Ag", "1a", 0, 0, 0], ["Sn", "1b", 0, 0, 0.5], ["F", "2i", 0.1256, 0.2642, 0.3501], ["F", "2i", 0.1431, 0.1187, 0.7309], ["F", "2i", 0.2923, 0.7402, 0.0124], ["F", "2i", 0.3358, 0.8072, 0.4649]], "relaxed_in": "r²SCAN", "starting_structure": "a calculated one from the Alexandria database"}, "values": {"electron_mass_mₑ": "over 50", "electron_masses_by_direction_mₑ": {"at 7° from c": 44, "at 7° from a": "over 50", "normal to the ac plane": "over 50"}, "electron_density_of_states_mass_mₑ": 21, "effective_density_of_conduction_states_at_300_K_per_cm3": 2.3e+21, "distance_to_the_next_conduction_band_of_its_spin_eV": 3.04, "hole_mass_mₑ": "over 50", "hole_masses_by_direction_mₑ": {"at 13° from a": "over 50", "at 13° from c": "over 50", "normal to the ac plane": "over 50"}, "hole_density_of_states_mass_mₑ": 17, "effective_density_of_valence_states_at_300_K_per_cm3": 1.8e+21, "distance_to_the_next_valence_band_of_its_spin_eV": 0.6}, "ground_state": {"method": "r²SCAN", "program": "dft", "energy_above_hull_meV_per_atom": 62, "magnetic_order": "antiferromagnetic", "kind_of_order_is_decided_in_this_method": false}, "notes_on_the_results": {"notes": ["Electrons: 44.3 mₑ at 7° from c, 77 at 7° from a and 11000 normal to the ac plane, with a harmonic mean of 84. Their density-of-states mass, with all bands and valleys, is 20.6 mₑ. At the edge's own wavevector, the next band of its spin lies 4.18 eV higher. Among the states within 0.1 eV of the edge, that vertical distance falls to about 3.04 eV.", "Holes: 59 mₑ at 13° from a, 110 at 13° from c and 2100 normal to the ac plane, with a harmonic mean of 110. Their density-of-states mass, with all bands and valleys, is 17.2 mₑ. At the edge's own wavevector, the next band of its spin lies 0.65 eV lower. Among the states within 0.1 eV of the edge, that vertical distance falls to about 0.60 eV.", "The gap of these bands, 1.31 eV, is well under HSE06's, 3.02, so their edges may be other states than the real ones, or have other shapes.", "The magnetic cell is twice as large as the crystal's primitive cell. That folds the bands, so the next band can be the same one, brought from another wavevector.", "The remaining notes are on the crystal's structure and ground state.", "The magnetic order is undecided, since the lowest states are too close to rank with confidence.", "The gap depends on the order: in r²SCAN and on the same k-points, another state, with a net moment of 1.0 μB per formula unit, has a gap that is 0.08 eV narrower.", "Without a U, the gap in r²SCAN of a compound with moments on an open d shell can be several times too narrow."], "on_the_method": {"known_error": "We have no test on magnets or on bands as narrow as its electrons' and holes', whose masses depend strongly on the functional, and whose real carriers often hop as small polarons."}}, "run_times": {"this_property": ["r²SCAN single point with band energies, 4 runs (24 atoms, 96 k-points, spin-polarised): from 43 s (bands at 40 k-points) to 3.2 min (bands at 320 k-points) on 16 vCPUs (Intel Xeon), summing to 6.5 min.", "BoltzTraP2, band interpolation and Boltzmann transport (24 atoms, 4 bands, 64 irreducible k-points): 3 s on 4 vCPUs (AMD EPYC).", "Together these used 1.8 vCPU-hours."]}}